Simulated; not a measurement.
{"formula": "GaCrSbO6", "space_group": "P4_2nm", "property": "relaxed structure and formation energy", "method": {"name": "r²SCAN+U (U = 1 eV on Cr)", "program": "dft", "known_error": "On oxides and halides with a U in our tests, it missed measured formation enthalpies by 0.03 eV per atom and volumes by 1% on average. Its competing phases and elements may have used any of our builds. Put on one zero, their energies agreed within 0.13 meV per atom in nine of ten, but about one magnetic run in fifty ended in another state."}, "notes": ["A learned potential took the relaxation's first steps, and DFT finished it. No distortion of lower symmetry was looked for, except any that an order of spins or orbitals brings, so the crystal may be unstable against one.", "The values with spin–orbit coupling rest on a further run, with no atom moved and the spins started along c. All the others leave it out.", "The hull is built from a list of measured and predicted phases of these elements, in the same method. Most of those were relaxed by a learned potential and then loosely by DFT, which in a few left the potential's cell as it was.", "The energies of the metals with a U, and of O₂, F₂ and Cl₂, each have a shift that is fitted to measured formation enthalpies.", "A label such as O1 counts that element's sites, in the structure's order.", "Our list of phases has no other structure of this formula, so none was compared.", "Its gap is called direct or indirect in the zone of the magnetic cell, which is twice as large as the crystal's primitive cell and folds its bands.", "r²SCAN+U can choose the wrong magnetic order, or give one to a crystal that really has none."], "caution": "Some of these results are doubtful; see the notes after them.", "values": {"formation_energy_eV_per_atom": -1.93, "energy_above_hull_meV_per_atom": 27, "band_gap_eV": 0.84, "gap_is_direct": false, "least_direct_gap_eV": 0.95, "density_g_per_cm3": 6.07, "volume_Å3_per_atom": 10.31, "magnetic_order": "antiferromagnetic", "kind_of_order_is_decided_in_this_method": false, "net_moment_μB_per_formula_unit": 0.0, "formation_energy_with_spin_orbit_eV_per_atom": -1.925, "band_gap_with_spin_orbit_eV": 0.84, "dimensions_of_bonding": 3, "is_polar": true, "nearest_neighbours_Å": {"Cr–O": 1.9, "Ga–O": 1.96, "Sb–O": 1.97}, "neighbours": {"Ga": "6 O (4 at 1.96 and 2 at 2.00 Å) [GaO₆ octahedron, angles 78 to 101°]", "Cr": "6 O (2 at 1.90, 2 at 1.92 and 2 at 1.93 Å) [CrO₆ octahedron, angles 80 to 100°]", "Sb": "6 O (2 at 1.97, 2 at 1.98 and 2 at 2.00 Å) [SbO₆ octahedron, angles 78 to 101°]", "O1": "1 Cr at 1.92 Å, 1 Ga at 1.96 Å and 1 Sb at 1.97 Å", "O2": "1 Cr at 1.93 Å, 1 Ga at 1.96 Å and 1 Sb at 1.98 Å", "O3": "1 Cr at 1.90 Å, 1 Sb at 2.00 Å and 1 Ga at 2.00 Å"}, "shortest_distances_of_other_pairs_Å": {"Ga–Cr": 3.01, "Cr–Sb": 3.02, "Ga–Sb": 3.03}, "lowest_mixture_of_other_formulas": [{"formula": "GaSbO4", "space_group": "I4_1md", "share_of_atoms": 0.667, "formation_energy_eV_per_atom": -1.896, "structure_is_from": "OQMD"}, {"formula": "CrO2", "space_group": "P4_2/mnm", "share_of_atoms": 0.333, "formation_energy_eV_per_atom": -2.077, "structure_is_from": "the Materials Project"}], "energy_above_that_mixture_meV_per_atom": 27}, "structure": {"cell": {"a": 4.528, "c": 9.055}, "sites": [["Ga", "2a", 0, 0, 0], ["Cr", "2a", 0, 0, 0.3319], ["Sb", "2a", 0, 0, 0.6651], ["O", "4c", 0.1921, 0.1921, 0.1686], ["O", "4c", 0.1942, 0.1942, 0.4945], ["O", "4c", 0.2029, 0.2029, 0.8325]], "relaxed_in": "r²SCAN+U (U = 1 eV on Cr)", "before_relaxation": {"source": "a calculated one from the Alexandria database", "space_group": "P4_2nm", "cell": {"a": 4.596, "c": 9.185}, "sites": [["Ga", "2a", 0, 0, 0], ["Cr", "2a", 0, 0, 0.3319], ["Sb", "2a", 0, 0, 0.6651], ["O", "4c", 0.1918, 0.1918, 0.1684], ["O", "4c", 0.1937, 0.1937, 0.4949], ["O", "4c", 0.2014, 0.2014, 0.8326]]}}, "notes_on_the_results": {"notes": ["Through its 6 O, Ga shares edges with 1 Cr and 1 Sb, and corners with 4 Cr and 4 Sb. Through its 6 O, Cr shares edges with 1 Ga and 1 Sb, and corners with 4 Ga and 4 Sb. Through its 6 O, Sb shares edges with 1 Ga and 1 Cr, and corners with 4 Ga and 4 Cr.", "The formation energy is relative to α-Ga, Cr's fitted energy, rhombohedral Sb and O₂'s fitted energy.", "The relaxed crystal is itself among the listed phases, one from Alexandria.", "The magnetic order is undecided, since the lowest states are too close to rank with confidence.", "The gap depends on the order: in r²SCAN+U and on the same k-points, another state, with a net moment of 2.0 μB per formula unit, has a gap that is 0.29 eV narrower.", "Occupations of the d shells' natural orbitals, out of 1 for each spin, with U = 1 eV on Cr: Cr, majority 0.98, 0.97, 0.39, 0.38 × 2 and minority 0.32 × 2, 0.20, 0.15, 0.08.", "The electrons with a U may settle in several states, and this is the lowest that a search found in this cell.", "In our tests on oxides of tetravalent or pentavalent Cr, so narrow a gap in r²SCAN with a U was typically a quarter of HSE06's. So it may be several times too narrow, though the only one that we could set against measurement was too wide."]}, "run_times": {"relaxation_and_ground_state": ["The learned potential PET-OMat, first guess at the structure, which DFT may not use (18 atoms): 9 s on 4 vCPUs (Intel Xeon).", "r²SCAN+U single point, 11 runs: from 13 s (18 atoms, 100 k-points, light settings) to 50 s (18 atoms, 200 k-points, spin-polarised) on 4 vCPUs, summing to 6.0 min.", "r²SCAN+U single point, 8 runs (spin-polarised): from 16 s (36 atoms, 75 k-points, light settings) to 42 s (36 atoms, 100 k-points) on 16 vCPUs (AMD EPYC), summing to 3.3 min.", "r²SCAN+U search for the lowest filling of the orbitals, 2 runs (spin-polarised, light settings): 45 s (36 atoms, 9 k-points) and 2.0 min (18 atoms, 18 k-points) on 4 vCPUs (Intel Xeon).", "r²SCAN+U relaxation (18 atoms, 100 k-points, spin-polarised, 6 steps): 20 s on 16 vCPUs (AMD EPYC).", "r²SCAN+U single point with band energies, 3 runs (36 atoms, spin-polarised): from 20 s (32 k-points, bands at 11 k-points) to 50 s (100 k-points, bands at 38 k-points) on 16 vCPUs (AMD EPYC), summing to 1.9 min.", "r²SCAN+U+SOC single point with band energies (36 atoms, 32 k-points, bands at 11 k-points): 3.0 min on 16 vCPUs (AMD EPYC).", "Together these used 2.9 vCPU-hours."]}}